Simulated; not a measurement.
{"formula": "SrPdP", "space_group": "P6_3/mmc", "property": "relaxed structure and formation energy", "method": {"name": "r²SCAN", "program": "dft", "known_error": "On compounds other than oxides and halides in our tests, it missed measured formation enthalpies by 0.06 eV per atom and volumes by 1.6% on average. Its competing phases and elements may have used one too. Put on one zero, their energies agreed within 0.13 meV per atom in nine of ten, but about one magnetic run in fifty ended in another state."}, "notes": ["A learned potential took the relaxation's first steps, and DFT finished it. No distortion of lower symmetry was looked for, except any that an order of spins or orbitals brings, so the crystal may be unstable against one.", "The hull is built from a list of measured and predicted phases of these elements, in the same method. Most of those were relaxed by a learned potential and then loosely by DFT, which in a few left the potential's cell as it was.", "In our tests the cohesive energies of 22 transition metals missed by 0.4 eV per atom on average, and a compound carries its elements' errors in proportion.", "The states at the Fermi level are averaged over about 0.1 eV.", "The formation energy is relative to fcc Sr (ferromagnetic in r²SCAN, unlike the real metal; the moments lower that metal by about 8 meV per Sr atom), fcc Pd (ferromagnetic in r²SCAN, unlike the real metal; the moments lower that metal by about 10 meV per Pd atom) and black P (measured enthalpies usually start from red P or else from white P, which lies higher)."], "caution": "Some of these results are doubtful; see the notes after them.", "structure": {"cell": {"a": 4.135, "c": 8.932}, "sites": [["Sr", "2a", 0, 0, 0], ["Pd", "2c", "1/3", "2/3", 0.25], ["P", "2d", "1/3", "2/3", 0.75]], "relaxed_in": "r²SCAN", "before_relaxation": {"source": "a calculated one from the Materials Cloud three-dimensional crystals database, as copied in the data set Massive Atomic Diversity", "space_group": "P6_3/mmc", "cell": {"a": 4.093, "c": 8.85}, "sites": [["Sr", "2a", 0, 0, 0], ["Pd", "2c", "1/3", "2/3", 0.25], ["P", "2d", "1/3", "2/3", 0.75]]}}, "values": {"formation_energy_eV_per_atom": -1.117, "energy_above_hull_meV_per_atom": 0, "cohesive_energy_eV_per_atom": 4.21, "band_gap_eV": 0.0, "states_at_fermi_level_per_eV_per_atom": 0.46, "unenhanced_sommerfeld_coefficient_mJ_per_K2_per_mol_of_atoms": 1.08, "density_g_per_cm3": 5.65, "volume_Å3_per_atom": 22.04, "magnetic_order": "none", "dimensions_of_bonding": 3, "is_polar": false, "nearest_neighbours_Å": {"Pd–P": 2.39, "Sr–Pd": 3.27}, "neighbours": {"Sr": "6 Pd at 3.27 Å and 6 P at 3.27 Å [SrP₆ octahedron, angles 78 to 102°]", "Pd": "3 P at 2.39 Å and 6 Sr at 3.27 Å [PdP₃ trigonal plane]", "P": "3 Pd at 2.39 Å and 6 Sr at 3.27 Å [PPd₃Sr₆ tricapped trigonal prism]"}, "lowest_mixture_of_other_formulas": [{"formula": "Sr5Pd6P6", "space_group": "Pmma", "share_of_atoms": 0.63, "formation_energy_eV_per_atom": -1.072, "structure_is_by_analogy": true}, {"formula": "Sr3P2", "space_group": "I-42d", "share_of_atoms": 0.185, "formation_energy_eV_per_atom": -1.259, "structure_is_from": "the Materials Project"}, {"formula": "SrPd3P", "space_group": "I4_1md", "share_of_atoms": 0.185, "formation_energy_eV_per_atom": -0.86, "structure_is_from": "OQMD"}], "energy_above_that_mixture_meV_per_atom": -50}, "notes_on_the_results": {"notes": ["Through its 6 P, Sr shares faces with 2 Sr, edges with 6 Sr and 6 Pd, and corners with 12 Sr (Sr–P–Sr 137°) and 6 Pd. Through its 3 P, Pd shares edges with 6 Sr, and corners with 6 Sr and 6 Pd (Pd–P–Pd 120°).", "Another structure of this formula, one built by analogy with a form of SrPtP, in space group P-6m2, lies 1 meV per atom above the crystal, which counts as a tie, and has nearly the same volume.", "The relaxed crystal is itself among the listed phases, one built by analogy with a form of SrPdAs.", "No lower state came from starting with parallel or opposed spins."]}, "run_times": {"relaxation_and_ground_state": ["r²SCAN single point, 9 runs: from 6 s (6 atoms, 324 k-points, light settings) to 14 s (12 atoms, 162 k-points, spin-polarised, light settings) on 4 vCPUs (AMD EPYC), summing to 76 s.", "r²SCAN single point, 2 runs (12 atoms, 200 k-points, spin-polarised, light settings): 10 s each on 16 vCPUs (AMD EPYC).", "r²SCAN relaxation (6 atoms, 405 k-points, 5 steps): 11 s on 4 vCPUs (AMD EPYC).", "r²SCAN single point with band energies (6 atoms, 500 k-points, bands at 158 k-points): 18 s on 4 vCPUs (AMD EPYC).", "Together these used 12 vCPU-minutes."]}}